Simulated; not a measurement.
{"molecule": "NiCl2(OMe2)", "what": "The cross section and rate for the ionisation of dichloro(dimethyl ether)nickel by electrons, with its polarisability, in the gas", "formula": "C2H6Cl2NiO", "ligands": {"OMe2": "dimethyl ether"}, "about": "Each species is calculated as one molecule in vacuum, in its lowest form found. Molecules are chosen to fill series, and some have never been made.", "series": ["The ions of MCl2(OMe2), in the gas", "The ions of NiCl2L (L neutral), in the gas"], "method": {"structure": "The lowest form found of the neutral, a triplet, from starts that the learned potential OrbMol-v2 proposed. It was relaxed in ωB97X-D3(BJ), in PySCF.", "cross_section": "The binary-encounter-Bethe (BEB) model of Kim and Rudd (Phys. Rev. A 50, 3954), a formula with no fitted constant, on the binding and kinetic energies of Hartree–Fock orbitals from PySCF 2.15.1. Those are in def2-TZVP. The level with the largest share (85%) of the orbital that ωB97X-D3(BJ)'s ion lacks is moved to ωB97M-V's vertical ionisation energy, as is any that lies above that, and the others keep Hartree–Fock's energies, which are often too deep. The rates depend strongly on those levels, so they're rougher than the peak. It's the total over all the ions that a collision gives, but leaves out excitation followed by autoionisation. Orbitals of like energies are listed together. Atoms beyond Ne have that basis uncontracted, and SBKJC core potentials, after Huo and Kim (Chem. Phys. Lett. 319, 576). Ionisation from those cores is left out.", "on_G₀W₀'s_levels": "The same sum, on ωB97X-D3(BJ)'s orbitals in that basis, with their binding energies from PySCF's G₀W₀ (density-fitted, by analytic continuation), and with no level moved. Each estimates a band of the photoelectron spectrum, without spin–orbit coupling, though beyond about 20 eV a real band often breaks up into satellites. Levels that DFT puts deeper than 40 eV only keep DFT's energies, and are marked so. A level's make-up is Löwdin's, in the free atoms' orbitals. Each spin has levels of its own, which only roughly stand for the ion's multiplets.", "dipole_and_polarisability": "ωB97M-V without its VV10 term, in PySCF, with all electrons in x2c-TZVPPall and diffuse functions. The polarisability is the electronic part alone, from the dipole in small static fields."}, "checks_against_measurements": ["On 1 measured peak cross section of a transition metal's compound, BEB on Hartree–Fock's levels is off by 0.30 Å² (2.0%), but that is too few to judge. BEB on G₀W₀'s levels is off by 9.7%.", "The rates, and the cross sections away from the peak, aren't checked.", "On 23 measured first photoelectron bands of transition metals' compounds (mostly closed shells), G₀W₀ is off by a mean of 0.25 eV (2.6%) and at most 0.7 eV, which passes the limit of 5% that was set beforehand. Their deeper levels aren't checked.", "On 16 measured polarisabilities (of hydrides, halides, three metallocenes and OsO4), ωB97M-V is off by a mean of 0.31 Å³ (3.6%), which passes the limit of 6% that was set beforehand, as do its trends. It had no case like this one, so this counts as unchecked."], "doubts": ["Some of these results are doubtful; see the notes after them."], "vertical_ionisation_energy_eV": {"ωB97M-V": 10.29, "PBE0-D3(BJ)": 9.88, "r²SCAN-D4": 9.4, "B2GP-PLYP-D3(BJ)": 10.45, "CCSD(T)": 10.27}, "Hartree–Fock_orbitals_[binding_eV,kinetic_eV,electrons]": [[11.3, 35.4, 1, "moved to the ionisation energy"], [11.5, 30.1, 2], [11.7, 30.1, 1], [11.8, 23.6, 4], [12.5, 27.4, 2], [13.0, 41.8, 2], [13.6, 52.6, 2], [15.3, 45.3, 2], [15.7, 33.6, 2], [16.2, 28.6, 2], [17.7, 222.2, 1], [18.1, 213.6, 1], [18.2, 167.1, 1], [18.7, 56.8, 1], [19.1, 104.0, 1], [19.3, 79.5, 2], [19.5, 48.3, 1], [19.7, 40.5, 1], [20.3, 215.5, 3], [21.8, 247.4, 1], [21.9, 210.2, 1], [25.3, 42.2, 1], [25.4, 47.1, 1], [27.6, 39.2, 2], [28.2, 17.3, 3], [28.5, 20.6, 1], [39.2, 68.6, 2], [87.1, 125.7, 3], [94.3, 127.6, 3], [133.7, 66.2, 1], [139.8, 66.9, 1], [307.8, 436.0, 4], [561.5, 794.4, 2]], "BEB_cross_section_Å²": {"12 eV": 0.192, "15 eV": 1.83, "20 eV": 5.0, "30 eV": 9.84, "50 eV": 14.2, "70 eV": 15.3, "100 eV": 15.2, "200 eV": 12.5, "500 eV": 7.68, "1000 eV": 4.77}, "its_peak": {"eV": 80, "Å²": 15.4}, "BEB_rate_coefficient_for_Maxwellian_electrons_m³_per_s": {"kT = 2 eV": {"value": 2.5e-16, "with_the_methods'_highest_and_lowest_ionisation_energies": [2.4e-16, 2.8e-16]}, "kT = 3 eV": {"value": 2.4e-15, "with_the_methods'_highest_and_lowest_ionisation_energies": [2.4e-15, 2.6e-15]}, "kT = 5 eV": {"value": 1.8e-14, "with_the_methods'_highest_and_lowest_ionisation_energies": [1.7e-14, 1.8e-14]}, "kT = 10 eV": {"value": 9.8e-14, "with_the_methods'_highest_and_lowest_ionisation_energies": [9.8e-14, 1e-13]}}, "on_G₀W₀'s_levels": {"G₀W₀_levels_[binding_eV,kinetic_eV,electrons,make-up]": [[10.4, 62.1, 1, "86% Cl 3p"], [10.7, 49.2, 1, "91% Cl 3p"], [10.9, 36.1, 1, "90% Cl 3p"], [10.9, 40.7, 1, "95% Cl 3p"], [10.9, 53.0, 1, "82% Cl 3p"], [11.3, 29.0, 2, "93% Cl 3p"], [11.3, 33.5, 1, "90% Cl 3p"], [11.6, 119.9, 1, "43% Ni 3d, 42% Cl 3p"], [11.7, 37.6, 1, "90% Cl 3p"], [11.8, 55.5, 1, "45% Cl 3p, 29% O 2p"], [11.9, 31.1, 1, "94% Cl 3p"], [11.9, 75.1, 1, "55% O 2p"], [12.2, 61.5, 1, "33% O 2p, 32% Cl 3p"], [12.5, 197.2, 1, "79% Ni 3d"], [13.3, 177.2, 1, "73% Ni 3d"], [13.5, 124.2, 1, "36% Ni 3d, 23% O 2p"], [13.9, 94.6, 1, "29% Ni 3d, 24% O 2p"], [13.9, 225.4, 1, "91% Ni 3d"], [14.0, 104.5, 1, "38% Ni 3d, 28% Cl 3p"], [14.6, 161.4, 1, "62% Ni 3d"], [14.8, 47.2, 2, "50% C 2p, 32% H 1s"], [14.9, 137.2, 1, "52% Ni 3d, 25% C 2p"], [15.0, 94.2, 1, "38% C 2p, 31% Ni 3d"], [15.1, 232.1, 1, "94% Ni 3d"], [15.4, 179.9, 1, "71% Ni 3d"], [15.5, 30.4, 1, "59% C 2p, 37% H 1s"], [17.7, 47.5, 2, "38% C 2p, 36% O 2p"], [17.8, 37.3, 3, "42% C 2p, 34% O 2p"], [18.1, 54.0, 1, "37% O 2p, 32% C 2p"], [22.7, 43.6, 1, "34% H 1s, 34% C 2s"], [22.8, 44.5, 1, "34% C 2s, 34% H 1s"], [24.0, 16.7, 2, "88% Cl 3s"], [24.2, 19.5, 1, "82% Cl 3s"], [24.2, 22.4, 1, "70% Cl 3s"], [24.5, 37.3, 2, "36% C 2s, 23% Cl 3s"], [33.6, 68.9, 2, "62% O 2s"], [75.5, 125.4, 3, "100% Ni 3p", "DFT's"], [78.5, 126.6, 3, "100% Ni 3p", "DFT's"], [116.6, 66.0, 1, "99% Ni 3s", "DFT's"], [119.3, 66.4, 1, "99% Ni 3s", "DFT's"], [281.7, 435.5, 4, "99% C 1s", "DFT's"], [525.2, 793.9, 2, "100% O 1s", "DFT's"]], "BEB_cross_section_Å²": {"12 eV": 0.403, "15 eV": 2.21, "20 eV": 5.6, "30 eV": 10.8, "50 eV": 15.5, "70 eV": 16.9, "100 eV": 16.9, "200 eV": 14.2, "500 eV": 8.8, "1000 eV": 5.48}, "its_peak": {"eV": 84, "Å²": 17.0}, "BEB_rate_coefficient_for_Maxwellian_electrons_m³_per_s": {"kT = 2 eV": 3.1e-16, "kT = 3 eV": 2.9e-15, "kT = 5 eV": 2e-14, "kT = 10 eV": 1.1e-13}, "agreement": "Its first level, at 10.38 eV, is 1% above ωB97M-V's vertical ionisation energy without its spin–orbit shift. Its peak is 10% above that on Hartree–Fock's levels, and its rate at kT = 3 eV is 19% above theirs."}, "in_ωB97M-V": {"dipole_moment_D": 5.42, "mean_polarisability_Å³": 12.9}, "atoms_in_ωB97X-D3(BJ)_Å": "Ni 0.000 0.000 0.000; Cl 1.149 0.164 1.791; Cl -1.796 -0.487 -1.045; C 1.117 -0.511 -2.769; O 1.413 -0.009 -1.459; C 2.805 -0.122 -1.136; H 0.060 -0.347 -2.951; H 1.342 -1.581 -2.817; H 1.724 0.031 -3.499; H 3.098 -1.176 -1.117; H 2.949 0.320 -0.155; H 3.386 0.414 -1.891", "notes_on_the_results": {"doubts": ["In B2GP-PLYP-D3(BJ), NiCl2(OMe2)⁺ at the neutral's structure slid away from the electronic state that it started in."]}, "run_times": ["ωB97X-D3(BJ) relaxations of a neutral species, with its vibrations, and its single points in four functionals and with spin–orbit coupling, and its ions at that structure, its Hartree–Fock orbitals and its dipole in small fields, in PySCF (12 atoms): 2,030 s on 8 vCPUs (AMD EPYC).", "ωB97X-D3(BJ) single points of a neutral and its cation, with the neutral's Hartree–Fock orbitals and G0W0 levels, in PySCF (12 atoms): 239 s on 4 vCPUs (Intel Xeon)."]}